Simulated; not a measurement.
{"formula": "K2SeBr6", "space_group": "Fm-3m", "property": "band gap", "method": {"name": "HSE06, without phonons or spin–orbit coupling, but for the values that name the coupling", "program": "dft", "known_error": "In our tests on 150 semiconductors to which it gave 1 to 4 eV, HSE06 missed the measured gap by 0.3 eV on average, and was up to about 1 eV too narrow in ionic ones."}, "notes": ["In our tests on 16 gaps under 4 eV, HSE06 with the coupling was 0.2 eV narrower than measured on average, and it can be 1 eV narrower in an ionic crystal.", "The remaining notes are on the crystal's structure and ground state.", "A real form can lie above another if it is made at high pressure or temperature. DFT can also misrank two forms, as r²SCAN puts rutile above anatase, and hcp Co above bcc."], "structure": {"cell": {"a": 10.357}, "sites": [["K", "8c", 0.25, 0.25, 0.25], ["Se", "4a", 0, 0, 0], ["Br", "24e", 0.2482, 0, 0]], "relaxed_in": "r²SCAN+rVV10", "starting_structure": "a measured one from the Crystallography Open Database"}, "values": {"band_gap_eV": 2.27, "gap_type": "indirect", "valence_top_at": "X", "conduction_bottom_at": "L", "least_direct_gap_eV": 2.64, "least_direct_gap_at": "L", "band_gap_with_spin_orbit_eV": 2.17}, "ground_state": {"method": "r²SCAN+rVV10", "program": "dft", "energy_above_hull_meV_per_atom": 8, "band_gap_eV": 1.77, "magnetic_order": "none"}, "notes_on_the_results": {"notes": ["The gap with spin–orbit coupling is HSE06's, less the 0.10 eV that the coupling takes from the gap in r²SCAN on this structure.", "The remaining notes are on the crystal's structure and ground state.", "The crystal lies 8 meV per atom above another structure of this formula, one built by analogy with a form of K₂TeBr₆, in space group P2_1/c."]}, "run_times": {"this_property": ["HSE06 single point (9 atoms, 4×4×4 k-mesh): 11 s on 16 vCPUs (AMD EPYC).", "r²SCAN single point, 2 runs (9 atoms): 7 s (4×4×4 k-mesh) and 10 s (5×5×5 k-mesh) on 4 vCPUs (AMD EPYC).", "r²SCAN single point with band energies, 2 runs (9 atoms, 4×4×4 k-mesh): 9 s (bands at 5 k-points) and 10 s (bands at 21 k-points) on 4 vCPUs (AMD EPYC).", "r²SCAN+SOC single point with band energies (9 atoms, 4×4×4 k-mesh, with a search for the band edges over many further k-points): 8 s on 16 vCPUs (AMD EPYC).", "Together these used 7.5 vCPU-minutes.", "Of these, the runs added for a study of the band edges with spin–orbit coupling (methods run: r²SCAN, r²SCAN+SOC) used 4.5 vCPU-minutes.", "A calculation may also rest on runs that weren't added for it."]}}